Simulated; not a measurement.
{"formula": "SrEr2O4", "space_group": "Pnma", "property": "orbital make-up of the electronic states", "method": {"name": "r²SCAN, with Löwdin's projections of the states", "program": "our DFT code", "known_error": "In our tests on 61 crystals, our DFT code and VASP agreed within 0.05 eV on a centre and 1 point on a share nine times in ten, but another choice of orbitals often changes a share by 10 to 60% of itself, and typically moves a centre by 0.1 eV, or by 0.3 for an early metal's d and 0.7 for a metal's p."}, "notes": ["Our DFT code projects the states on free atoms' orbitals, made orthogonal by Löwdin's method, and our own script averages over energy, so counts and shares are approximate.", "A shell's centre is the mean energy of the middle 80% of its filled states, over all its element's atoms, and its marks are the means around their 10% and 90% points. Its count includes its share of the bonds, so a formally empty shell has one too.", "What a shell has below the lowest energy that is counted, as in the 2s bands of N, O and F, is left out, so its count can be short.", "Energies are from the valence-band top, and states are counted down to −12 eV. A shell may have gaps between its marks, so its centre is a mean and needn't be a level. Weight in a distant band can pull a mark far out, and the centre too.", "The shares of the highest filled and the lowest empty state are means over any states that are degenerate with them. Those within 0.3 eV can differ, since a flatter band nearby can outweigh that state.", "The rest of the states lies in shells that aren't named, such as most elements' outer s, or in no orbital, as between the atoms. Most metals' empty p shells aren't projected on, so their neighbours' counts and shares take in part of that weight.", "The empty d shell of Sr is projected on for the shares, and not for the counts.", "The d shells of Sr and Er are wide enough to take in part of the neighbours' states, so their weight in the filled states can be too high.", "The remaining notes are on the crystal's structure and ground state.", "Er is calculated as trivalent, with its 4f electrons held in the core, so their moment and levels are left out. Its PAW file is pslibrary's, regenerated with an added f projector that was set by agreement with VASP.", "The gap in r²SCAN is usually too narrow, but the 4f levels that are left out, above all Pr's and Tb's, can really lie inside a wide gap, and make the real one narrower still."], "structure": {"cell": {"a": 9.999, "b": 3.366, "c": 11.805}, "sites": [["Sr", "4c", 0.247, 0.25, 0.1502], ["Er", "4c", 0.0756, 0.25, 0.388], ["Er", "4c", 0.0777, 0.25, 0.8903], ["O", "4c", 0.0746, 0.25, 0.5768], ["O", "4c", 0.2893, 0.25, 0.828], ["O", "4c", 0.3762, 0.25, 0.52], ["O", "4c", 0.4837, 0.25, 0.2835]], "relaxed_in": "r²SCAN", "starting_structure": "a calculated one from the Materials Project"}, "values": {"filled_shells": {"Er 5d": {"electrons_per_atom": 1.3, "centre_eV": -2.09, "lower_mark_eV": -2.9, "upper_mark_eV": -1.0}, "O 2p": {"electrons_per_atom": 5.0, "centre_eV": -1.46, "lower_mark_eV": -2.7, "upper_mark_eV": -0.4}}, "shares_within_0.3_eV_of_the_valence_band_top_percent": {"O 2p": 95, "Er 5d": 2, "Sr 4d": 1, "the rest": 3}, "shares_within_0.3_eV_of_the_conduction_band_bottom_percent": {"Er 5d": 45, "Sr 4d": 42, "O 2p": 8, "the rest": 4}, "shares_of_the_highest_filled_state_percent": {"O 2p": 97, "Er 5d": 1, "the rest": 2}, "shares_of_the_lowest_empty_state_percent": {"Er 5d": 45, "Sr 4d": 43, "O 2p": 7, "the rest": 5}}, "ground_state": {"method": "r²SCAN", "program": "our DFT code", "energy_above_hull_meV_per_atom": 0, "magnetic_order_without_4f_moments": "none"}, "run_times": {"this_property": ["Our DFT code, r²SCAN single point with density of states, 2 runs (28 atoms, 72 k-points, 510-point k-mesh for the density of states): 65 to 67 s each on 16 vCPUs (AMD EPYC).", "Of these, the runs added for the analysis of the shells (methods run: r²SCAN) used 17 vCPU-minutes.", "Of these, the runs added for the analysis of the band edges (methods run: r²SCAN) used 18 vCPU-minutes.", "A calculation may also rest on runs that weren't added for it."]}}